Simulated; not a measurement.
{"defect": "interstitial Zn", "place": "5.5 Å into the amorphous Al₂O₃ from interface 1, amorphous InGaZn₄O₇ under amorphous Al₂O₃", "stack": "amorphous Al₂O₃ on amorphous InGaZn₄O₇", "series": ["interstitial Zn in a stack of amorphous Al₂O₃ on amorphous InGaZn₄O₇, by its depth at interface 1, amorphous InGaZn₄O₇ under amorphous Al₂O₃"], "model": "The clean cell has 273 atoms and is 11.0 × 11.0 Å in the plane. It repeats 14 Å of amorphous InGaZn₄O₇ and 11 Å of amorphous Al₂O₃, with no vacuum. The periodic stack has 14 Å of amorphous InGaZn₄O₇ and 11 Å of amorphous Al₂O₃, with two abrupt interfaces and no hydrogen. Both glasses were melted and quenched together, with walls to keep their cations from mixing, on the learned potential NEP89, and then annealed on the learned potential PET-MAD, while a restraint kept the layers from polarising along the normal. This one was chosen from 10 that r²SCAN relaxed, by their energies, gaps, built-in fields and odd coordinations. r²SCAN aged it by keeping whichever of 490 local disturbances lowered it, and relaxed its atoms and its period at a fixed area. The disorder of so small a cell leaves a built-in field of about 0.6 V/nm in the amorphous Al₂O₃, in r²SCAN. It is one model of many possible local structures.", "method": "Plane-wave PAW DFT in our DFT code, with waves that fade out about a cutoff of 510 eV and end at 561, the one k-point (¼, ¼, ¼) and 0.01 eV of Gaussian smearing. The meta-GGA r²SCAN and the screened hybrid HSE06 each relaxed all the atoms, at a fixed lattice. The learned potential PET-MAD, which knows no charge, relaxed 115 starts near this site and proposed 30 forms. Rough neutral single points, and then the relaxed states' orbitals, suggested which charges could be stable with the Fermi level between about -0.2 and 4.1 eV on HSE06's scale below. No charge past ±4 was tried, nor past ±2 in a cell that differs from the clean one only by an O atom or an added H. r²SCAN relaxed the likeliest forms, and some that were built by rule, with the charge +2, +1 or 0. In each charge that it held, it also relaxed any new form among the lowest two that another learned potential found from those forms and 32 or more distortions. That search had two rounds, whose starts and forms are counted together, repeats included. The second had more and other distortions, and handed up to twice as many forms to r²SCAN. HSE06 relaxed the lowest of them and further starts, with the charge +2 or +1. Each charge's lowest state was then solved again, in every functional, with a free spin and a search for lower electronic states. A charge counts only if it stays at the defect. Its periodic images are removed by this study's own solution of Komsa and Pasquarello's model, with a Gaussian charge and a fitted dipole between layers of calculated permittivity, lined up at the far atoms. As a check, HSE06 relaxed each state again in a cell of twice the area, without that search. A layer's band edges are calculated apart, in the same functional on a k-mesh, and lined up by the potential at its inner atoms. They are the bulk material's, and lack a thin layer's confinement, though a monolayer's are those of the lone sheet. A crystal's have r²SCAN's shift from spin–orbit coupling, which nothing else has, and a glass's lie in the tails of its bands. No energy has vibrations or temperature.", "known_errors": "Against 10 measured levels of dangling bonds at Si and SiC under SiO₂, HSE06 was 0.58 eV off on average (28% of the gap). That failed our check, as it did no better between like cases than predicting no change. On Si its +1/0 levels were on average 0.31 eV too low (28%), and its 0/−1 levels 0.13 eV too high (12%). On SiC those of a C adatom over a second-layer C, which may not be the measured centre, were 2.01 eV too high (62%). Against 46 measured levels of main-group defects in bulk crystals, placed in the middle of such stacks' channels, HSE06 gave a value for 43, and was 0.13 eV off on average (7% of the gap). That missed our marks, but beat predicting no change between like cases. Against 24 measured levels of transition metals placed likewise, HSE06 was 0.18 eV off on average (13% of the gap). That passed our check. Against 9 measured levels in insulators, which are less surely assigned, HSE06 gave a value for 7, and was 0.54 eV off on average (8% of the insulator's calculated gap), mostly too low. That missed our marks, but beat predicting no change between like cases. Against 36 measured valence offsets at insulators, HSE06 was 0.73 eV off on average (36% of their size), mostly too low. That missed our marks, but beat predicting no change between like cases. HSE06's isotropic hyperfine couplings were a median of 22% from 9 measured ones. That missed our marks, but beat predicting no change between like cases. A 4×4 k-mesh moved r²SCAN's formation energies of seven defects by up to 0.03 eV (about 1%) in a stack on Si that is 12 Å wide, and a Si vacancy's by 0.18 eV (about 5%) in one of 11 Å. The search for forms had one round unless the method says two, and it can miss a lower one, above all in a glass. After one round, a harder search put some charge over 0.1 eV lower in r²SCAN in 18 of 70 random defects, by 0.55 eV on average (19% of those formation energies) and up to 1.3. After two, a third round did so in 8 of 50 others, by 0.47 eV on average (23% of those formation energies) and up to 1.0. A state with fewer than two unpaired electrons had our DFT code's light search for lower electronic states, and its standard one lowered none of 180 such states. In 139 defects, VASP's r²SCAN levels on the same structures differed by 0.02 eV on average (0.8% of the first layer's HSE06 gap).", "notes": ["In HSE06 these atoms have left their sites in the clean stack, by up to 2.4 Å: in charge +2, Al160. The energies and levels of such a charge include that rearrangement.", "In HSE06's charge +2 the added atom has pushed one of the stack's own over 2 Å away. The place given is the added atom's, and the trap may lie several Å from it.", "In HSE06's charge +2 the atoms that have moved or rebonded reach nearly or right across the cell, so that form may need its own periodic images. ", "None of the other charges that were tried gave HSE06 a deep level in that range. This cell can't show a shallow level.", "The defect may have further levels in its own layer's wider gap, since a charge whose orbital lies in the bands of amorphous InGaZn₄O₇ can't be kept on it here."], "conventions": "Edges, levels and orbitals count from each functional's own valence edge of amorphous InGaZn₄O₇, where that layer comes nearest to the defect. A formation energy has the Fermi level there, and exchanges atoms with hcp Zn. A solid element has its r²SCAN structure, a dense k-mesh, and no spin unless it's Cr, Mn, Fe, Co or Ni. A hybrid's energy for a metal is a doubtful zero, as the program often warned there of an unstable state, and its search lowered Co and Ni by 0.1 to 0.3 eV an atom. Atoms keep their numbers in the clean stack. The near atoms' places count from the defect's centre, with z across the layers. Each is at its periodic image nearest that, so a bond may cross the cell's edge. An IAO charge is an atom's charge in our DFT code's intrinsic atomic orbitals.", "band_edges_eV": {"HSE06": {"amorphous InGaZn₄O₇": {"valence": 0.0, "conduction": 2.47}, "amorphous Al₂O₃": {"valence": -0.16, "conduction": 5.28}}, "HISS": {"amorphous InGaZn₄O₇": {"valence": 0.0, "conduction": 3.4}, "amorphous Al₂O₃": {"valence": -0.26, "conduction": 6.25}}, "TASK": {"amorphous InGaZn₄O₇": {"valence": 0.0, "conduction": 2.25}, "amorphous Al₂O₃": {"valence": -0.31, "conduction": 5.8}}, "r²SCAN": {"amorphous InGaZn₄O₇": {"valence": 0.0, "conduction": 1.32}, "amorphous Al₂O₃": {"valence": -0.19, "conduction": 4.18}}}, "lowest held charges as the Fermi level rises through the gap of amorphous InGaZn₄O₇": {"HSE06": ["+2"], "HISS": ["+2"], "TASK": ["+2"], "r²SCAN": ["+2"]}, "charge_states": [{"charge": "+2", "formation_energy_eV": {"HSE06": -4.89, "HISS": -6.1, "r²SCAN": -3.21}, "in_HSE06": {"net_spin_moment_mu_B": 0, "atoms": [{"atom": "Zn274", "bonds_angstrom": {"O250": 1.893, "O199": 1.941, "O220": 1.982, "O268": 1.997}, "bond_angles_degrees": [93.3, 99.8, 100.1, 113.3, 122.6, 124.2], "iao_charge": 1.56}, {"atom": "Zn34", "bonds_angstrom": {"O255": 1.938, "O222": 2.008, "O215": 2.062, "O248": 2.095}, "bond_angles_degrees": [74.7, 83.2, 100.4, 102.5, 125.8, 147.0], "iao_charge": 1.55, "iao_charge_in_the_clean_stack": 1.54}, {"atom": "O203", "bonds_angstrom": {"Al185": 1.769, "Al179": 1.788, "Zn24": 2.128}, "bond_angles_degrees": [89.8, 120.2, 147.8], "iao_charge": -1.0, "iao_charge_in_the_clean_stack": -1.16}, {"atom": "O101", "bonds_angstrom": {"Al144": 1.795, "Al192": 1.802, "Al146": 1.917}, "bond_angles_degrees": [95.0, 99.5, 146.1], "iao_charge": -0.92, "iao_charge_in_the_clean_stack": -0.89}, {"atom": "Al149", "bonds_angstrom": {"O262": 1.762, "O232": 1.782, "O228": 1.791, "O216": 1.887, "O257": 2.206}, "iao_charge": 1.34, "iao_charge_in_the_clean_stack": 1.3}, {"atom": "O133", "bonds_angstrom": {"Al182": 1.801, "Al171": 1.814, "Al178": 1.951}, "bond_angles_degrees": [95.3, 114.4, 136.0], "iao_charge": -0.86, "iao_charge_in_the_clean_stack": -0.88}, {"atom": "Al147", "bonds_angstrom": {"O262": 1.768, "O207": 1.827, "O231": 1.828, "O218": 1.949, "O229": 1.96}, "iao_charge": 1.32, "iao_charge_in_the_clean_stack": 1.3}, {"atom": "Al144", "bonds_angstrom": {"O101": 1.795, "O216": 1.799, "O228": 1.844, "O273": 1.871, "O255": 1.906}, "iao_charge": 1.22, "iao_charge_in_the_clean_stack": 1.2}], "new_bonds_angstrom": {"In20–O113": 2.4, "O87–Al192": 2.09, "O127–Al178": 1.95, "O133–Al182": 1.8, "O137–Al160": 1.86, "Al160–O227": 1.85, "Al160–O256": 1.86, "Al179–O203": 1.79, "Al181–O246": 2.25, "Al183–O244": 1.83, "O199–Zn274": 1.94, "O220–Zn274": 1.98, "O250–Zn274": 1.89, "O268–Zn274": 2.0}, "broken_bonds_angstrom": {"Zn34–O203": 2.44, "O101–Al149": 2.67, "O133–Al147": 2.36, "Al144–O222": 2.51, "Al159–O236": 2.45, "Al160–O220": 2.7, "Al160–O250": 4.38, "Al165–O201": 2.73, "Al170–O264": 3.12, "Al176–O229": 2.85, "Al179–O256": 2.93, "Al182–O227": 3.37, "Al183–O199": 3.19}, "largest_move_of_a_host_atom_angstrom": {"within 5 Å": 2.38, "beyond": 0.69}, "included_correction_for_periodic_images_eV": 0.3, "near_atoms_angstrom": {"Zn274": [0.0, 0.0, 0.0], "O250": [1.64, -0.93, -0.19], "O199": [-0.15, 1.85, 0.56], "O220": [-0.37, 0.42, -1.9], "O268": [-1.57, -0.78, 0.96], "Al160": [-2.67, -0.42, -0.77], "Al193": [0.44, 1.71, 2.23], "Al162": [1.27, 0.71, -2.48], "O263": [2.19, 1.09, 1.54], "Al190": [2.43, -0.7, 1.43], "O214": [0.19, 0.08, 2.94], "Al176": [-1.41, 2.67, -0.38], "O73": [2.46, 1.36, -1.37], "O134": [-2.08, -2.17, -0.9], "O256": [-2.7, 1.45, -0.68], "Al145": [-1.35, -0.85, 2.83], "Al182": [-1.85, -2.63, 0.84], "Al179": [-1.5, 0.57, -3.2], "Al171": [1.41, -3.39, 0.92], "O133": [-0.36, -3.56, 1.25], "O216": [-0.79, 3.57, -1.73], "O222": [1.06, 2.08, -3.53], "O207": [-2.42, 3.88, 0.54], "O273": [-2.28, 2.15, -3.42], "O229": [0.03, 4.57, 1.17], "O257": [-0.56, -3.77, -2.95], "O203": [-0.8, 0.4, -4.84], "Al178": [-0.81, -3.8, 3.13], "O218": [-2.94, -4.05, 0.57], "Al144": [-1.0, 3.5, -3.51], "O262": [-1.2, -4.99, -0.92], "O232": [1.47, 5.3, -1.14], "Al149": [-0.06, 5.28, -2.05], "Al147": [-1.63, -5.49, 0.73], "O228": [0.54, 4.53, -3.56], "Zn34": [0.61, 2.29, -5.47], "Al185": [0.21, -0.55, -5.94], "O231": [-1.76, -5.45, 2.55], "Zn24": [-2.28, 1.72, -5.6], "O255": [-1.04, 3.31, -5.41], "O248": [1.63, 0.65, -6.28], "O101": [-2.07, 4.92, -3.77], "O215": [2.51, 3.06, -5.27], "Al192": [-3.76, -5.45, -3.67], "Al146": [-1.82, 4.98, -5.67]}}, "higher_forms_without_the_electronic_search": {"r²SCAN": [{"eV_higher": 0.63, "net_spin_moment_mu_B": 0, "new_bonds_angstrom": {"O133–Al182": 1.81, "O137–Al160": 1.86, "Al160–O227": 1.8, "Al160–O256": 1.92, "Al183–O244": 1.85, "O199–Zn274": 1.95, "O220–Zn274": 1.95, "O250–Zn274": 1.89, "O268–Zn274": 2.03}, "broken_bonds_angstrom": {"O133–Al147": 2.33, "Al160–O220": 2.88, "Al160–O250": 4.41, "Al165–O201": 2.58, "Al167–O256": 2.63, "Al182–O227": 3.3, "Al183–O199": 2.8}}, {"eV_higher": 0.75, "net_spin_moment_mu_B": 0, "new_bonds_angstrom": {"Zn38–O77": 2.29, "O70–Al164": 1.85, "O87–Al164": 2.03, "O101–Al186": 2.0, "O127–Al172": 2.28, "O142–Al166": 2.02, "Al193–O236": 1.87, "O206–Zn274": 2.02, "O244–Zn274": 2.06, "O263–Zn274": 1.95, "O266–Zn274": 2.29}, "broken_bonds_angstrom": {"Ga9–O104": 2.79, "Zn38–O269": 3.15, "O101–Al146": 2.79, "Al164–O206": 3.34, "Al193–O263": 2.87}}, {"eV_higher": 0.89, "net_spin_moment_mu_B": 0, "new_bonds_angstrom": {"O127–Al178": 2.13, "O133–Al182": 1.84, "O137–Al160": 1.88, "Al160–O227": 1.78, "Al160–O256": 1.89, "Al167–O227": 2.01, "Al172–O268": 1.91, "Al183–O244": 1.78, "O199–Zn274": 1.87, "O220–Zn274": 1.9, "O250–Zn274": 1.84}, "broken_bonds_angstrom": {"O133–Al147": 2.42, "Al158–O244": 2.32, "Al160–O220": 3.03, "Al160–O250": 4.48, "Al165–O201": 2.82, "Al167–O256": 2.68, "Al172–O227": 2.36, "Al176–O229": 2.46, "Al182–O227": 3.63, "Al183–O199": 2.82, "Al191–O214": 2.33}}, {"eV_higher": 0.92, "net_spin_moment_mu_B": 0, "new_bonds_angstrom": {"O133–Al182": 1.83, "O137–Al160": 1.87, "Al160–O227": 1.77, "Al160–O256": 1.88, "O199–Zn274": 2.13, "O220–Zn274": 1.93, "O250–Zn274": 1.88, "O268–Zn274": 1.94}, "broken_bonds_angstrom": {"O133–Al147": 2.3, "Al160–O220": 2.93, "Al160–O250": 4.45, "Al176–O256": 2.65, "Al182–O227": 3.01}}, {"eV_higher": 2.17, "net_spin_moment_mu_B": 0, "new_bonds_angstrom": {"O73–Zn274": 1.81, "O129–Al183": 1.85, "Al162–O203": 2.0, "Al183–O221": 1.88, "Al193–O236": 1.91, "O199–Zn274": 1.88, "O263–Zn274": 2.16}, "broken_bonds_angstrom": {"O73–Al183": 4.39, "Al176–O229": 2.56, "Al183–O199": 3.4}}]}}], "charges_tried_and_not_held": {"HSE06": {"+1": "an electron lay in the stack's own empty states, wholly or in part"}, "r²SCAN": {"+1": "an electron lay in the stack's own empty states, wholly or in part", "0": "an electron lay in the stack's own empty states, wholly or in part"}}, "agreement_of_the_functionals": {"formation_energies_of_one_sign": "1 of 1"}, "run_times": ["r²SCAN relaxation in our DFT code, 10 runs (273 to 274 atoms): 41 to 796 s each on 16 vCPUs (AMD EPYC, Intel Xeon).", "search of the defect's forms with the learned potential PET-MAD, 2 runs (274 atoms): 461 to 856 s each on 16 vCPUs (AMD EPYC).", "r²SCAN single point with a search for lower states in our DFT code (273 atoms): 156 s on 16 vCPUs (AMD EPYC).", "r²SCAN rough single points on the proposed forms in our DFT code, 7 runs (274 atoms): 119 to 216 s each on 16 vCPUs (AMD EPYC 9755, Intel Xeon, Intel Xeon Platinum 8488C).", "relaxations with a learned potential, and not DFT, 2 runs (274 atoms): 11 to 12 s each on one shared H100.", "r²SCAN single point with a search for lower states in our DFT code (274 atoms): 15 s on one H100.", "r²SCAN relaxation in our DFT code, 5 runs (273 to 274 atoms): 12 to 18 s each on one H100.", "HSE06 relaxation in our DFT code (273 atoms): 400 s on 16 vCPUs (AMD EPYC).", "HSE06 single point with a search for lower states in our DFT code (273 atoms): 607 s on 32 vCPUs (AMD EPYC).", "HSE06 relaxation in our DFT code, 3 runs (274 to 547 atoms): 20 to 71 s each on one H100.", "HSE06 single point with a search for lower states in our DFT code (274 atoms): 38 s on one H100.", "HISS single point with a search for lower states in our DFT code (274 atoms): 57 s on one H100.", "HISS single point with a search for lower states in our DFT code (273 atoms): 625 s on 32 vCPUs (AMD EPYC).", "TASK single point with a search for lower states in our DFT code (274 atoms): 15 s on one H100.", "TASK single point with a search for lower states in our DFT code (273 atoms): 135 s on 16 vCPUs (AMD EPYC).", "HSE06 relaxation in our DFT code (546 atoms): 30 s on one H200."]}